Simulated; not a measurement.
{"formula": "BiMnNbO5", "space_group": "P-1", "property": "band gap", "method": {"name": "HSE06, without phonons or spin–orbit coupling, but for the values that name the coupling", "program": "dft", "known_error": "In our tests on 44 magnetic insulators of 3d metals, HSE06 missed the measured gap, mostly an edge of absorption, by 0.7 eV on average, and was usually too wide."}, "notes": ["Whether the gap is direct is judged in the zone of the magnetic cell, which is twice as large as the crystal's primitive cell and folds its bands.", "Excitations within a partly filled d shell can absorb light far below this gap.", "That is with the moments along c, and is only an estimate, since a magnet's band edges may be other states in the two methods.", "The remaining notes are on the crystal's structure and ground state.", "r²SCAN+U can choose the wrong magnetic order, or give one to a crystal that really has none."], "caution": "The crystal's structure or ground state is in some doubt; see the notes after the results.", "values": {"band_gap_eV": 3.74, "gap_type": "indirect", "least_direct_gap_eV": 3.77, "band_gap_with_spin_orbit_eV": 3.48, "sizes_of_the_largest_moments_within_atomic_spheres_μB": {"Mn": 4.21}}, "structure": {"cell": {"a": 5.435, "b": 7.114, "c": 7.24, "alpha": 109.85, "beta": 107.92, "gamma": 95.36}, "sites": [["Bi", "2i", 0.0909, 0.2492, 0.0295], ["Mn", "2i", 0.3318, 0.8707, 0.7385], ["Nb", "2i", 0.3417, 0.3147, 0.6091], ["O", "2i", 0.0778, 0.2827, 0.3559], ["O", "2i", 0.2242, 0.1565, 0.7384], ["O", "2i", 0.2623, 0.0009, 0.0511], ["O", "2i", 0.3693, 0.7613, 0.4403], ["O", "2i", 0.4546, 0.5925, 0.7894]], "relaxed_in": "r²SCAN+U (U = 1.7 eV on Mn)", "starting_structure": "a calculated one from the Open Quantum Materials Database"}, "ground_state": {"method": "r²SCAN+U", "program": "dft", "energy_above_hull_meV_per_atom": 48, "band_gap_eV": 2.9, "band_gap_with_spin_orbit_eV": 2.64, "magnetic_order": "antiferromagnetic"}, "notes_on_the_results": {"notes": ["The gap with spin–orbit coupling is HSE06's, less the 0.26 eV that the coupling takes from the gap in r²SCAN+U on this structure.", "The remaining notes are on the crystal's structure and ground state.", "The ground state's band edges weren't searched for again with spin–orbit coupling, so its gap with that may be too wide."]}, "run_times": {"this_property": ["HSE06 single point with band energies (32 atoms, 18 k-points, bands at 13 k-points, spin-polarised): 2.2 min on 16 vCPUs (AMD EPYC)."]}}